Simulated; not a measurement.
{"formula": "CaPd14Bi", "space_group": "P4/mmm", "property": "plasma frequency and Fermi velocity", "method": {"name": "r²SCAN", "program": "The DFT code and BoltzTraP2 26.3.1", "known_error": "In our tests on 28 metals, its plasma frequencies missed the measured ones by 13% in the median and were mostly too high, most of all in the magnets Fe and FeSn, at 1.7 and 2.6 times the measured."}, "notes": ["BoltzTraP2 interpolated the bands from 9516 irreducible k-points. The sums over the Fermi surface are at 300 K, without spin–orbit coupling. The plasma frequency is Drude's, unscreened. All electrons are taken to have one mean free path λ, which isn't calculated. Correlations that make electrons heavier are left out."], "structure": {"cell": {"a": 5.646, "c": 8.001}, "sites": [["Ca", "1a", 0, 0, 0], ["Pd", "1b", 0, 0, 0.5], ["Pd", "1d", 0.5, 0.5, 0.5], ["Pd", "2e", 0, 0.5, 0.5], ["Pd", "2f", 0, 0.5, 0], ["Pd", "8r", 0.2505, 0.2505, 0.2593], ["Bi", "1c", 0.5, 0.5, 0]], "relaxed_in": "r²SCAN", "starting_structure": "a calculated one from the Alexandria database"}, "values": {"plasma_frequency_eV": 3.13, "rms_fermi_velocity_1e5_m_per_s": 2.26, "resistivity_times_mean_free_path_1e-16_ohm_m2": 13.1, "lowest_plasma_frequency_eV": 2.72, "highest_plasma_frequency_eV": 3.32, "resistivity_times_mean_free_path_along_best_axis_1e-16_ohm_m2": 12.2, "resistivity_times_mean_free_path_along_worst_axis_1e-16_ohm_m2": 15.6}, "ground_state": {"method": "r²SCAN", "program": "dft", "energy_above_hull_meV_per_atom": 29, "magnetic_order": "none"}, "notes_on_the_results": {"notes": ["The plasma frequency is 3.32 eV in the ab plane and 2.72 along c, with a root mean square of 3.13. On their own k-mesh, these sums have 1.17 states per eV and atom at the Fermi level.", "The resistivity times λ is 12.2 × 10⁻¹⁶ Ω m² in the ab plane and 15.6 along c, with a harmonic mean of 13.1."]}, "run_times": {"this_property": ["r²SCAN single point with band energies, 37 runs (16 atoms, 245 k-points): from 11 s (bands at 39 k-points) to 1.7 min (bands at 560 k-points) on 16 vCPUs, summing to 31 min.", "BoltzTraP2, band interpolation and Boltzmann transport, 5 runs (16 atoms): from 4 s (15 bands, 39 irreducible k-points) to 16 s (17 bands, 1,305 irreducible k-points) on 4 vCPUs (AMD EPYC), summing to 37 s.", "BoltzTraP2, band interpolation and Boltzmann transport, 2 runs (16 atoms, 17 bands): 82 s (3,519 irreducible k-points) and 5.5 min (9,516 irreducible k-points) on 32 vCPUs (AMD EPYC).", "Together these used 12 vCPU-hours."]}}